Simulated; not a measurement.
{"material": "amorphous Nb₀.₈Ge₀.₂O₂.₄ on 4H-SiC", "family": "amorphous insulators on GaN and silicon carbide", "design": {"channel": "4H-SiC", "host": "Nb", "guest": "Ge", "share": 0.2, "nitrogen": 0}, "what": "one cell of amorphous Nb₀.₈Ge₀.₂O₂.₄", "formula": "Nb24Ge6O72", "method": "Quenched from the melt with the learned potential PET-MAD, which also gave the vibrations, and relaxed with its cell in r²SCAN (our DFT code). The gap with vibrations is from one snapshot, so its difference from the gap at rest is noisy. A gap is at Γ. It passes over one filled level for every 20 anions, and up to as many empty ones that are spread over fewer than ten atoms. The number of empty levels that are passed over is 0 in r²SCAN, 0 in HSE06, and in dielectric-dependent PBE0 0 at rest and 1 in the snapshot. So those four gaps may not all end on the same level. With no empty level passed over in each, and the same filled ones, the gaps would be 3.55, 4.59, 5.61 and 5.15 eV. Our DFT code is version 0.2.0, and VASP is version 6.6.1, in our patched build r10. PET-MAD gives forces in two ways, as the gradient of its energy and by a quicker direct prediction, which needn't agree with it. This cell was quenched with the gradient, and the glasses in the method's own check against measurements with the direct forces. The optical permittivity is from r²SCAN in VASP.", "check_against_measurements": {"summary": "Barriers for holes were compared with 18 photoemission values from three groups, mostly of simple oxides on GaN. A change of insulator within one group's values was 0.63 eV off, against 1.03 eV for predicting no change, but among the metal oxides alone it was hardly better than predicting no change. Barriers for electrons failed the same check (1.6 eV off, no better than no change), and oxynitrides, the interface's own dipole and the other properties are unchecked.", "properties": {"barrier for holes": {"bar": "missed, with an error in a change of 0.63 eV, where 0.5 was allowed and predicting no change gives 1.03", "least_change_taken_as_resolved": "0.65 eV"}}, "failed": {"barrier for electrons": "an error in a change of 1.63 eV, against a bar of 0.50 and 1.60 for predicting no change"}}, "known_limit": "Against 12 measured cases on GaN and SiC, ten of this method's conduction edges were within about 0.8 eV, as often high as low. MgO's was about 3 eV too low, and that of an oxide of Al and Ti 1.5 eV too high. So a change in the barrier for electrons between insulators was no better than predicting none.", "caveats": ["By our own rule, a cell is partly crystallised if its cations' strongest Bragg peak is over half a perfect crystal's. Glassy ones have 0.15 to 0.4 of it, and some lie between.", "The hybrid's gaps of these glasses can miss those of real films by about 2 eV either way. Silica's is 9.9 eV against a measured 8.9 (Afanas'ev and Stesmans, 2000), and MgO's barriers on GaN are 2.3 eV for holes and 0.1 for electrons, against a measured 1.2 and 2.8 (Supardan and colleagues, 2019)."], "quench_ps": 14.1, "partly_crystallised": false, "density_g_cm3": 3.593, "optical_permittivity_zz": 3.605, "gap_ev": {"r2scan": 3.548, "hse06": 4.59, "dielectric_dependent_pbe0": 5.606, "dielectric_dependent_pbe0_with_vibrations": 5.378}, "cations": {"Ge": {"anions_around": 4.0, "median_bond_angstrom": 1.749}, "Nb": {"anions_around": 5.125, "median_bond_angstrom": 1.92}}, "largest_force_left_ev_angstrom": 0.041, "structure_from_learned_potential": {"lattice_angstrom": [[12.264, 0.0, 0.0], [0.0, 12.264, 0.0], [0.0, 0.0, 12.264]], "sites_fractional": [["O", 0.0274, 0.854, 0.1415], ["Nb", 0.4154, 0.3006, 0.2755], ["Nb", 0.6829, 0.5089, 0.7065], ["Nb", 0.8674, 0.814, 0.2257], ["O", 0.1581, 0.177, 0.4265], ["O", 0.4092, 0.279, 0.5962], ["O", 0.09, 0.9963, 0.9363], ["Nb", 0.9571, 0.9445, 0.9044], ["Ge", 0.8209, 0.0699, 0.1273], ["O", 0.4957, 0.7489, 0.2953], ["O", 0.9563, 0.2646, 0.8114], ["O", 0.3346, 0.4264, 0.2759], ["Nb", 0.2394, 0.9196, 0.966], ["Nb", 0.3596, 0.8313, 0.3339], ["O", 0.1002, 0.2927, 0.2286], ["O", 0.5651, 0.5448, 0.8147], ["O", 0.1655, 0.1733, 0.753], ["O", 0.3658, 0.2133, 0.3898], ["Nb", 0.3794, 0.2156, 0.986], ["O", 0.9051, 0.9875, 0.7637], ["Nb", 0.0808, 0.2913, 0.7045], ["Ge", 0.1345, 0.9257, 0.2052], ["O", 0.4336, 0.0481, 0.7843], ["O", 0.6631, 0.9355, 0.7449], ["O", 0.0699, 0.0394, 0.2611], ["O", 0.7201, 0.7648, 0.2604], ["O", 0.2071, 0.8434, 0.2922], ["O", 0.8428, 0.477, 0.3473], ["O", 0.8204, 0.8346, 0.6065], ["Nb", 0.8192, 0.6692, 0.5845], ["O", 0.8617, 0.0063, 0.0053], ["O", 0.98, 0.2302, 0.6019], ["Nb", 0.6235, 0.6961, 0.3588], ["O", 0.4774, 0.8879, 0.6673], ["O", 0.7408, 0.3054, 0.4549], ["O", 0.4086, 0.6715, 0.6538], ["O", 0.3099, 0.6532, 0.3295], ["Nb", 0.0929, 0.5737, 0.6342], ["O", 0.5285, 0.1958, 0.9529], ["O", 0.0301, 0.4406, 0.6508], ["O", 0.4064, 0.959, 0.3008], ["O", 0.9644, 0.7985, 0.9168], ["Nb", 0.7187, 0.4129, 0.3397], ["O", 0.184, 0.4443, 0.0574], ["O", 0.9261, 0.1987, 0.3981], ["O", 0.3259, 0.5805, 0.9064], ["Ge", 0.8523, 0.317, 0.1212], ["O", 0.384, 0.8971, 0.9356], ["O", 0.378, 0.475, 0.7213], ["Ge", 0.4578, 0.7816, 0.5784], ["O", 0.9508, 0.4188, 0.1341], ["O", 0.1942, 0.3125, 0.5896], ["Nb", 0.094, 0.4511, 0.1806], ["O", 0.4965, 0.7538, 0.837], ["O", 0.3395, 0.3389, 0.9295], ["O", 0.5721, 0.7417, 0.5022], ["O", 0.2313, 0.9738, 0.1102], ["O", 0.1896, 0.5761, 0.5178], ["O", 0.2927, 0.0796, 0.6009], ["Nb", 0.1881, 0.5033, 0.906], ["O", 0.553, 0.3331, 0.3039], ["O", 0.8167, 0.3074, 0.9858], ["O", 0.9022, 0.1851, 0.1618], ["O", 0.5777, 0.4421, 0.6158], ["O", 0.5942, 0.9724, 0.9369], ["Nb", 0.7852, 0.9619, 0.6696], ["Nb", 0.2868, 0.2095, 0.5252], ["Nb", 0.5071, 0.9061, 0.8218], ["O", 0.7105, 0.6632, 0.7], ["O", 0.6239, 0.5456, 0.3414], ["O", 0.3572, 0.8232, 0.4872], ["Ge", 0.4353, 0.4191, 0.6055], ["O", 0.3838, 0.2294, 0.1398], ["O", 0.893, 0.709, 0.1056], ["Nb", 0.0359, 0.7071, 0.0479], ["O", 0.0833, 0.611, 0.1554], ["Nb", 0.0541, 0.1799, 0.3198], ["O", 0.767, 0.6822, 0.4499], ["O", 0.1676, 0.5953, 0.7599], ["Nb", 0.2838, 0.0649, 0.7609], ["O", 0.0666, 0.5904, 0.9454], ["O", 0.7571, 0.4281, 0.8125], ["Nb", 0.4314, 0.6089, 0.7953], ["O", 0.2263, 0.9345, 0.792], ["O", 0.1766, 0.7864, 0.9969], ["O", 0.8316, 0.9703, 0.2248], ["O", 0.6918, 0.1185, 0.0912], ["O", 0.1415, 0.3866, 0.8263], ["O", 0.9392, 0.788, 0.3418], ["Nb", 0.2735, 0.53, 0.39], ["O", 0.3895, 0.475, 0.4829], ["O", 0.2871, 0.1041, 0.9261], ["O", 0.7971, 0.513, 0.5987], ["Nb", 0.8104, 0.2816, 0.8317], ["Nb", 0.837, 0.2173, 0.5377], ["Ge", 0.6385, 0.1047, 0.9582], ["O", 0.7851, 0.0726, 0.5574], ["O", 0.1359, 0.4845, 0.324], ["O", 0.7396, 0.3469, 0.1998], ["O", 0.974, 0.67, 0.6107], ["O", 0.7294, 0.1488, 0.8561], ["O", 0.7815, 0.2651, 0.6733]]}, "structure_after_r2scan": {"lattice_angstrom": [[11.964, -0.061, -0.035], [-0.061, 11.972, 0.131], [-0.035, 0.131, 12.319]], "sites_fractional": [["O", 0.0251, 0.8543, 0.132], ["Nb", 0.3819, 0.305, 0.2702], ["Nb", 0.7004, 0.482, 0.6936], ["Nb", 0.8759, 0.8029, 0.2199], ["O", 0.1319, 0.1483, 0.4521], ["O", 0.4002, 0.2626, 0.6049], ["O", 0.0923, 0.9923, 0.9212], ["Nb", 0.9537, 0.9394, 0.9046], ["Ge", 0.8251, 0.0689, 0.1307], ["O", 0.4942, 0.7723, 0.2908], ["O", 0.9621, 0.2537, 0.7999], ["O", 0.2911, 0.4322, 0.2646], ["Nb", 0.244, 0.9204, 0.9604], ["Nb", 0.3569, 0.8433, 0.3387], ["O", 0.1087, 0.2866, 0.2605], ["O", 0.5754, 0.5205, 0.8039], ["O", 0.189, 0.1787, 0.7104], ["O", 0.3382, 0.2209, 0.3929], ["Nb", 0.369, 0.216, 0.9862], ["O", 0.9055, 0.9813, 0.761], ["Nb", 0.0868, 0.3025, 0.6921], ["Ge", 0.1336, 0.9278, 0.1972], ["O", 0.4506, 0.0537, 0.7867], ["O", 0.6673, 0.9218, 0.7498], ["O", 0.066, 0.0359, 0.2617], ["O", 0.721, 0.7594, 0.2495], ["O", 0.2059, 0.8382, 0.282], ["O", 0.827, 0.4859, 0.3417], ["O", 0.8144, 0.8422, 0.5901], ["Nb", 0.8199, 0.6709, 0.5785], ["O", 0.8671, 0.0143, 0.006], ["O", 0.9683, 0.2529, 0.5956], ["Nb", 0.621, 0.7061, 0.3543], ["O", 0.4682, 0.8862, 0.6767], ["O", 0.7174, 0.3154, 0.45], ["O", 0.4296, 0.6607, 0.6486], ["O", 0.3166, 0.6534, 0.3407], ["Nb", 0.1011, 0.5946, 0.649], ["O", 0.522, 0.195, 0.9647], ["O", 0.0366, 0.4562, 0.6556], ["O", 0.3903, 0.9815, 0.3134], ["O", 0.9598, 0.7901, 0.9201], ["Nb", 0.7012, 0.4195, 0.3276], ["O", 0.1883, 0.4309, 0.0619], ["O", 0.9041, 0.1983, 0.4027], ["O", 0.342, 0.5681, 0.9095], ["Ge", 0.8608, 0.3225, 0.1285], ["O", 0.3938, 0.895, 0.9406], ["O", 0.3738, 0.4652, 0.7158], ["Ge", 0.4607, 0.7847, 0.5786], ["O", 0.9664, 0.4191, 0.1557], ["O", 0.1868, 0.3315, 0.5668], ["Nb", 0.115, 0.4509, 0.2017], ["O", 0.5075, 0.7418, 0.8401], ["O", 0.3331, 0.3461, 0.9275], ["O", 0.577, 0.7654, 0.496], ["O", 0.2297, 0.9819, 0.1016], ["O", 0.2029, 0.6, 0.5348], ["O", 0.3068, 0.0571, 0.5886], ["Nb", 0.2054, 0.4843, 0.9148], ["O", 0.524, 0.342, 0.2835], ["O", 0.8436, 0.3076, 0.99], ["O", 0.9056, 0.1861, 0.1744], ["O", 0.579, 0.4295, 0.6078], ["O", 0.6053, 0.9688, 0.9409], ["Nb", 0.7831, 0.9631, 0.6667], ["Nb", 0.2697, 0.2005, 0.5309], ["Nb", 0.515, 0.897, 0.8277], ["O", 0.7078, 0.6466, 0.6848], ["O", 0.6049, 0.5526, 0.3361], ["O", 0.352, 0.8254, 0.4922], ["Ge", 0.4328, 0.4055, 0.6031], ["O", 0.354, 0.2274, 0.139], ["O", 0.9028, 0.6863, 0.1116], ["Nb", 0.0447, 0.6927, 0.0454], ["O", 0.1127, 0.6092, 0.1584], ["Nb", 0.0398, 0.1701, 0.3337], ["O", 0.7647, 0.6799, 0.4435], ["O", 0.1766, 0.6016, 0.7747], ["Nb", 0.3032, 0.0589, 0.7441], ["O", 0.0742, 0.5752, 0.9523], ["O", 0.7786, 0.4423, 0.824], ["Nb", 0.445, 0.5935, 0.791], ["O", 0.2404, 0.9285, 0.7885], ["O", 0.1816, 0.7834, 0.995], ["O", 0.8342, 0.9626, 0.2248], ["O", 0.6944, 0.1223, 0.0943], ["O", 0.1455, 0.379, 0.8214], ["O", 0.9459, 0.7752, 0.3379], ["Nb", 0.2629, 0.5357, 0.4068], ["O", 0.3853, 0.4559, 0.476], ["O", 0.2856, 0.1062, 0.9139], ["O", 0.8166, 0.508, 0.5892], ["Nb", 0.8211, 0.2896, 0.8381], ["Nb", 0.8211, 0.2382, 0.5395], ["Ge", 0.6385, 0.107, 0.9629], ["O", 0.7685, 0.093, 0.574], ["O", 0.1163, 0.4993, 0.3477], ["O", 0.7354, 0.3532, 0.1903], ["O", 0.9755, 0.6863, 0.6236], ["O", 0.7247, 0.1617, 0.8584], ["O", 0.7668, 0.3033, 0.6758]]}, "run_times": ["r²SCAN and HSE06 on the channel's crystal in our DFT code (8 atoms): 8 s on 16 vCPUs (Intel Xeon).", "melt and quench of the insulator on the channel with PET-MAD, 10 runs (282 atoms): 559 to 1,626 s each on 16 vCPUs (AMD EPYC, Intel Xeon).", "r²SCAN relaxation of the stack in our DFT code, 10 runs (378 atoms): 325 to 1,506 s each on 16 vCPUs (Intel Xeon).", "melt, quench and vibrations of the glass with PET-MAD, on its energy's gradient, 6 runs (102 atoms): 2,762 to 3,684 s each on 4 vCPUs (AMD EPYC).", "r²SCAN relaxation of the glass in our DFT code, 6 runs (102 atoms): 316 to 903 s each on 16 vCPUs (AMD EPYC, Intel Xeon).", "levels of the glass in our DFT code, once with HSE06 and twice with dielectric-dependent PBE0, 6 runs (102 atoms): 249 to 845 s each on 16 vCPUs (AMD EPYC, Intel Xeon)."]}